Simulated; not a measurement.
{"series": "on several surfaces: SiH₂(NHtBu)₂ dissociates at its bond to NHtBu", "what_changes": "the surface", "about": "These values are gathered from the members' own records, and the series may have further members that aren't given here. A pair of members is compared in the methods that have both. The methods disagree on it if two put it in opposite orders, each by more than any stated margin, and it's otherwise too close to tell if one is within that margin. Signs are counted likewise. A percentage is null where the mean size is within the margin. Agreement between methods doesn't show that they're right.", "quantities": [{"quantity": "the barrier from the lowest earlier minimum on the surface to the saddle, in eV", "methods_and_checks": ["Plane-wave PAW DFT on slabs in VASP 6.6.1, with no zero-point terms. A learned potential proposed the structures, r²SCAN+rVV10 converged them, and any other method is a single point on those. This sort of step missed our check against measurements. Against 2 measured activation energies of water's and methanol's sticking on Si(001), with zero-point terms added, r²SCAN+rVV10 was off by 0.45 eV on average (123% of their mean size), and too low in each. On the same structures the error was 0.27 eV (74%) in HSE06-D3(BJ), 0.33 eV (92%) in rev-vdW-DF2, 0.15 eV (40%) in RPBE. An apparent activation energy of sticking is only a rough measure of the saddle's energy from the gas. No precursor was checked. These checks, and any counts of repeated searches, are from calculations in our DFT code, another code. On our DFT code's structures for 81 cases, VASP's barriers and energies differed from that code's by a mean 0.016 eV in r²SCAN+rVV10 (1.4% of their mean size), by 0.009 eV or less in HSE06-D3(BJ) and RPBE (under 1%), and by 0.031 eV in rev-vdW-DF2 (3%). In the 38 quickest of 64 cases that were repeated whole, r²SCAN+rVV10's values differed by a median 0.013 eV (1%). But three of those searches ended with another path or site, and had values up to fourfold, or 1.5 eV, apart. RPBE has no dispersion term, so can put a state that dispersion binds, as it does a large adsorbed molecule, far too high. The methods' agreement is therefore also counted without it."], "members": [{"member": "bare Si(100), with buckled dimers (p(2×2))", "note": "Its own record lists a doubt.", "r²SCAN+rVV10": 0.48, "HSE06-D3(BJ)": 0.54, "rev-vdW-DF2": 0.47, "RPBE": 0.02}, {"member": "bare α-Al₂O₃(0001)", "note": "Its own record lists a doubt.", "r²SCAN+rVV10": 0.72, "HSE06-D3(BJ)": 0.73, "rev-vdW-DF2": 0.65, "RPBE": 0.57}], "agreement": {"margin": 0.03, "all methods but RPBE": {"on_each_member's_sign": {"agree": 2, "disagree": 0}, "on_each_pair's_order": {"agree": 1, "disagree": 0}}, "all methods": {"on_each_member's_sign": {"agree": 1, "disagree": 0, "too_close_to_tell": 1}, "on_each_pair's_order": {"agree": 1, "disagree": 0}}, "HSE06-D3(BJ) against r²SCAN+rVV10": {"on_each_member's_sign": {"agree": 2, "disagree": 0}, "on_each_pair's_order": {"agree": 1, "disagree": 0}, "mean_difference": 0.035, "mean_absolute_difference_as_percent_of_the_mean_size": 5.8, "mean_absolute_difference_in_changes_between_members_as_percent_of_their_mean_size": 20.8}, "rev-vdW-DF2 against r²SCAN+rVV10": {"on_each_member's_sign": {"agree": 2, "disagree": 0}, "on_each_pair's_order": {"agree": 1, "disagree": 0}, "mean_difference": -0.04, "mean_absolute_difference_as_percent_of_the_mean_size": 6.7, "mean_absolute_difference_in_changes_between_members_as_percent_of_their_mean_size": 25.0}, "RPBE against r²SCAN+rVV10": {"on_each_member's_sign": {"agree": 1, "disagree": 0, "too_close_to_tell": 1}, "on_each_pair's_order": {"agree": 1, "disagree": 0}, "mean_difference": -0.305, "mean_absolute_difference_as_percent_of_the_mean_size": 50.8, "mean_absolute_difference_in_changes_between_members_as_percent_of_their_mean_size": 129.2}}}, {"quantity": "the largest rise on the whole way from the reactants to the products, any desorption included, in eV", "methods_and_checks": ["Plane-wave PAW DFT on slabs in VASP 6.6.1, with no zero-point terms. A learned potential proposed the structures, r²SCAN+rVV10 converged them, and any other method is a single point on those. This sort of step missed our check against measurements. Against 2 measured activation energies of water's and methanol's sticking on Si(001), with zero-point terms added, r²SCAN+rVV10 was off by 0.45 eV on average (123% of their mean size), and too low in each. On the same structures the error was 0.27 eV (74%) in HSE06-D3(BJ), 0.33 eV (92%) in rev-vdW-DF2, 0.15 eV (40%) in RPBE. An apparent activation energy of sticking is only a rough measure of the saddle's energy from the gas. No precursor was checked. These checks, and any counts of repeated searches, are from calculations in our DFT code, another code. On our DFT code's structures for 81 cases, VASP's barriers and energies differed from that code's by a mean 0.016 eV in r²SCAN+rVV10 (1.4% of their mean size), by 0.009 eV or less in HSE06-D3(BJ) and RPBE (under 1%), and by 0.031 eV in rev-vdW-DF2 (3%). In the 38 quickest of 64 cases that were repeated whole, r²SCAN+rVV10's values differed by a median 0.013 eV (1%). But three of those searches ended with another path or site, and had values up to fourfold, or 1.5 eV, apart. RPBE has no dispersion term, so can put a state that dispersion binds, as it does a large adsorbed molecule, far too high. The methods' agreement is therefore also counted without it."], "members": [{"member": "bare Si(100), with buckled dimers (p(2×2))", "note": "Its own record lists a doubt.", "r²SCAN+rVV10": 0.48, "HSE06-D3(BJ)": 0.54, "rev-vdW-DF2": 0.47, "RPBE": 0.4}, {"member": "bare α-Al₂O₃(0001)", "note": "Its own record lists a doubt.", "r²SCAN+rVV10": 0.72, "HSE06-D3(BJ)": 0.73, "rev-vdW-DF2": 0.65, "RPBE": 0.57}], "agreement": {"margin": 0.03, "all methods but RPBE": {"on_each_member's_sign": {"agree": 2, "disagree": 0}, "on_each_pair's_order": {"agree": 1, "disagree": 0}}, "all methods": {"on_each_member's_sign": {"agree": 2, "disagree": 0}, "on_each_pair's_order": {"agree": 1, "disagree": 0}}, "HSE06-D3(BJ) against r²SCAN+rVV10": {"on_each_member's_sign": {"agree": 2, "disagree": 0}, "on_each_pair's_order": {"agree": 1, "disagree": 0}, "mean_difference": 0.035, "mean_absolute_difference_as_percent_of_the_mean_size": 5.8, "mean_absolute_difference_in_changes_between_members_as_percent_of_their_mean_size": 20.8}, "rev-vdW-DF2 against r²SCAN+rVV10": {"on_each_member's_sign": {"agree": 2, "disagree": 0}, "on_each_pair's_order": {"agree": 1, "disagree": 0}, "mean_difference": -0.04, "mean_absolute_difference_as_percent_of_the_mean_size": 6.7, "mean_absolute_difference_in_changes_between_members_as_percent_of_their_mean_size": 25.0}, "RPBE against r²SCAN+rVV10": {"on_each_member's_sign": {"agree": 2, "disagree": 0}, "on_each_pair's_order": {"agree": 1, "disagree": 0}, "mean_difference": -0.115, "mean_absolute_difference_as_percent_of_the_mean_size": 19.2, "mean_absolute_difference_in_changes_between_members_as_percent_of_their_mean_size": 29.2}}}, {"quantity": "the saddle's energy from the gas, in eV", "methods_and_checks": ["Plane-wave PAW DFT on slabs in VASP 6.6.1, with no zero-point terms. A learned potential proposed the structures, r²SCAN+rVV10 converged them, and any other method is a single point on those. This sort of step missed our check against measurements. Against 2 measured activation energies of water's and methanol's sticking on Si(001), with zero-point terms added, r²SCAN+rVV10 was off by 0.45 eV on average (123% of their mean size), and too low in each. On the same structures the error was 0.27 eV (74%) in HSE06-D3(BJ), 0.33 eV (92%) in rev-vdW-DF2, 0.15 eV (40%) in RPBE. An apparent activation energy of sticking is only a rough measure of the saddle's energy from the gas. No precursor was checked. These checks, and any counts of repeated searches, are from calculations in our DFT code, another code. On our DFT code's structures for 81 cases, VASP's barriers and energies differed from that code's by a mean 0.016 eV in r²SCAN+rVV10 (1.4% of their mean size), by 0.009 eV or less in HSE06-D3(BJ) and RPBE (under 1%), and by 0.031 eV in rev-vdW-DF2 (3%). In the 38 quickest of 64 cases that were repeated whole, r²SCAN+rVV10's values differed by a median 0.013 eV (1%). But three of those searches ended with another path or site, and had values up to fourfold, or 1.5 eV, apart. RPBE has no dispersion term, so can put a state that dispersion binds, as it does a large adsorbed molecule, far too high. The methods' agreement is therefore also counted without it."], "members": [{"member": "bare Si(100), with buckled dimers (p(2×2))", "note": "Its own record lists a doubt.", "r²SCAN+rVV10": -1.5, "HSE06-D3(BJ)": -1.67, "rev-vdW-DF2": -1.43, "RPBE": 0.24}, {"member": "bare α-Al₂O₃(0001)", "note": "Its own record lists a doubt.", "r²SCAN+rVV10": -2.51, "HSE06-D3(BJ)": -2.76, "rev-vdW-DF2": -2.34, "RPBE": -0.47}], "agreement": {"margin": 0.03, "all methods but RPBE": {"on_each_member's_sign": {"agree": 2, "disagree": 0}, "on_each_pair's_order": {"agree": 1, "disagree": 0}}, "all methods": {"on_each_member's_sign": {"agree": 1, "disagree": 1}, "on_each_pair's_order": {"agree": 1, "disagree": 0}}, "HSE06-D3(BJ) against r²SCAN+rVV10": {"on_each_member's_sign": {"agree": 2, "disagree": 0}, "on_each_pair's_order": {"agree": 1, "disagree": 0}, "mean_difference": -0.21, "mean_absolute_difference_as_percent_of_the_mean_size": 10.5, "mean_absolute_difference_in_changes_between_members_as_percent_of_their_mean_size": 7.9}, "rev-vdW-DF2 against r²SCAN+rVV10": {"on_each_member's_sign": {"agree": 2, "disagree": 0}, "on_each_pair's_order": {"agree": 1, "disagree": 0}, "mean_difference": 0.12, "mean_absolute_difference_as_percent_of_the_mean_size": 6.0, "mean_absolute_difference_in_changes_between_members_as_percent_of_their_mean_size": 9.9}, "RPBE against r²SCAN+rVV10": {"on_each_member's_sign": {"agree": 1, "disagree": 1}, "on_each_pair's_order": {"agree": 1, "disagree": 0}, "mean_difference": 1.89, "mean_absolute_difference_as_percent_of_the_mean_size": 94.3, "mean_absolute_difference_in_changes_between_members_as_percent_of_their_mean_size": 29.7}}}, {"quantity": "the adsorption energy, in eV", "methods_and_checks": ["Plane-wave PAW DFT on slabs in VASP 6.6.1, with no zero-point terms. A learned potential proposed the structures, r²SCAN+rVV10 converged them, and any other method is a single point on those. This sort of step missed our check against measurements. Against 2 measured activation energies of water's and methanol's sticking on Si(001), with zero-point terms added, r²SCAN+rVV10 was off by 0.45 eV on average (123% of their mean size), and too low in each. On the same structures the error was 0.27 eV (74%) in HSE06-D3(BJ), 0.33 eV (92%) in rev-vdW-DF2, 0.15 eV (40%) in RPBE. An apparent activation energy of sticking is only a rough measure of the saddle's energy from the gas. No precursor was checked. These checks, and any counts of repeated searches, are from calculations in our DFT code, another code. On our DFT code's structures for 81 cases, VASP's barriers and energies differed from that code's by a mean 0.016 eV in r²SCAN+rVV10 (1.4% of their mean size), by 0.009 eV or less in HSE06-D3(BJ) and RPBE (under 1%), and by 0.031 eV in rev-vdW-DF2 (3%). In the 38 quickest of 64 cases that were repeated whole, r²SCAN+rVV10's values differed by a median 0.013 eV (1%). But three of those searches ended with another path or site, and had values up to fourfold, or 1.5 eV, apart. RPBE has no dispersion term, so can put a state that dispersion binds, as it does a large adsorbed molecule, far too high. The methods' agreement is therefore also counted without it."], "members": [{"member": "bare Si(100), with buckled dimers (p(2×2))", "note": "Its own record lists a doubt.", "r²SCAN+rVV10": -1.99, "HSE06-D3(BJ)": -2.2, "rev-vdW-DF2": -1.89, "RPBE": 0.4}, {"member": "bare α-Al₂O₃(0001)", "note": "Its own record lists a doubt. In its adsorbed state a bond of the surface's own has already changed. Its adsorbed state lies past the path's highest saddle, and isn't the one in which the gas first binds.", "r²SCAN+rVV10": -3.23, "HSE06-D3(BJ)": -3.49, "rev-vdW-DF2": -3.04, "RPBE": -1.27}], "agreement": {"margin": 0.03, "all methods but RPBE": {"on_each_member's_sign": {"agree": 2, "disagree": 0}, "on_each_pair's_order": {"agree": 1, "disagree": 0}}, "all methods": {"on_each_member's_sign": {"agree": 1, "disagree": 1}, "on_each_pair's_order": {"agree": 1, "disagree": 0}}, "HSE06-D3(BJ) against r²SCAN+rVV10": {"on_each_member's_sign": {"agree": 2, "disagree": 0}, "on_each_pair's_order": {"agree": 1, "disagree": 0}, "mean_difference": -0.235, "mean_absolute_difference_as_percent_of_the_mean_size": 9.0, "mean_absolute_difference_in_changes_between_members_as_percent_of_their_mean_size": 4.0}, "rev-vdW-DF2 against r²SCAN+rVV10": {"on_each_member's_sign": {"agree": 2, "disagree": 0}, "on_each_pair's_order": {"agree": 1, "disagree": 0}, "mean_difference": 0.145, "mean_absolute_difference_as_percent_of_the_mean_size": 5.6, "mean_absolute_difference_in_changes_between_members_as_percent_of_their_mean_size": 7.3}, "RPBE against r²SCAN+rVV10": {"on_each_member's_sign": {"agree": 1, "disagree": 1}, "on_each_pair's_order": {"agree": 1, "disagree": 0}, "mean_difference": 2.17, "mean_absolute_difference_as_percent_of_the_mean_size": 83.3, "mean_absolute_difference_in_changes_between_members_as_percent_of_their_mean_size": 34.7}}}, {"quantity": "the reaction energy, in eV", "methods_and_checks": ["Plane-wave PAW DFT on slabs in VASP 6.6.1, with no zero-point terms. A learned potential proposed the structures, r²SCAN+rVV10 converged them, and any other method is a single point on those. This sort of step missed our check against measurements. Against 2 measured activation energies of water's and methanol's sticking on Si(001), with zero-point terms added, r²SCAN+rVV10 was off by 0.45 eV on average (123% of their mean size), and too low in each. On the same structures the error was 0.27 eV (74%) in HSE06-D3(BJ), 0.33 eV (92%) in rev-vdW-DF2, 0.15 eV (40%) in RPBE. An apparent activation energy of sticking is only a rough measure of the saddle's energy from the gas. No precursor was checked. These checks, and any counts of repeated searches, are from calculations in our DFT code, another code. On our DFT code's structures for 81 cases, VASP's barriers and energies differed from that code's by a mean 0.016 eV in r²SCAN+rVV10 (1.4% of their mean size), by 0.009 eV or less in HSE06-D3(BJ) and RPBE (under 1%), and by 0.031 eV in rev-vdW-DF2 (3%). In the 38 quickest of 64 cases that were repeated whole, r²SCAN+rVV10's values differed by a median 0.013 eV (1%). But three of those searches ended with another path or site, and had values up to fourfold, or 1.5 eV, apart. RPBE has no dispersion term, so can put a state that dispersion binds, as it does a large adsorbed molecule, far too high. The methods' agreement is therefore also counted without it."], "members": [{"member": "bare Si(100), with buckled dimers (p(2×2))", "note": "Its own record lists a doubt.", "r²SCAN+rVV10": -3.1, "HSE06-D3(BJ)": -3.29, "rev-vdW-DF2": -2.89, "RPBE": -1.01}, {"member": "bare α-Al₂O₃(0001)", "note": "Its own record lists a doubt.", "r²SCAN+rVV10": -3.01, "HSE06-D3(BJ)": -3.25, "rev-vdW-DF2": -2.78, "RPBE": -1.03}], "agreement": {"margin": 0.03, "all methods but RPBE": {"on_each_member's_sign": {"agree": 2, "disagree": 0}, "on_each_pair's_order": {"agree": 1, "disagree": 0}}, "all methods": {"on_each_member's_sign": {"agree": 2, "disagree": 0}, "on_each_pair's_order": {"agree": 0, "disagree": 0, "too_close_to_tell": 1}}, "HSE06-D3(BJ) against r²SCAN+rVV10": {"on_each_member's_sign": {"agree": 2, "disagree": 0}, "on_each_pair's_order": {"agree": 1, "disagree": 0}, "mean_difference": -0.215, "mean_absolute_difference_as_percent_of_the_mean_size": 7.0, "mean_absolute_difference_in_changes_between_members_as_percent_of_their_mean_size": 55.6}, "rev-vdW-DF2 against r²SCAN+rVV10": {"on_each_member's_sign": {"agree": 2, "disagree": 0}, "on_each_pair's_order": {"agree": 1, "disagree": 0}, "mean_difference": 0.22, "mean_absolute_difference_as_percent_of_the_mean_size": 7.2, "mean_absolute_difference_in_changes_between_members_as_percent_of_their_mean_size": 22.2}, "RPBE against r²SCAN+rVV10": {"on_each_member's_sign": {"agree": 2, "disagree": 0}, "on_each_pair's_order": {"agree": 0, "disagree": 0, "too_close_to_tell": 1}, "mean_difference": 2.03, "mean_absolute_difference_as_percent_of_the_mean_size": 66.6, "mean_absolute_difference_in_changes_between_members_as_percent_of_their_mean_size": 122.2}}}]}